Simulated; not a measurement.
{"formula": "RuPO4", "space_group": "Cmcm", "property": "band gap", "method": {"name": "HSE06, without phonons or spin–orbit coupling", "program": "dft", "known_error": "In our one test on a magnet of a 4d or 5d metal HSE06's gap was about 2 eV wider than the measured one, and in 44 magnetic insulators of 3d metals it missed by 0.7 eV on average."}, "notes": ["HSE06's band edges were sought on its k-mesh, at points where the ground state's bands lie at or near their edges, and where its own levels pointed to a narrower gap. So a place that symmetry doesn't fix is usually taken from those bands, and is only rough.", "An atomic sphere holds only a third to three quarters of a 4d or 5d ion's spin.", "Coordinates of k are in the reciprocal axes of the conventional cell.", "The remaining notes are on the crystal's structure and ground state.", "r²SCAN can choose the wrong magnetic order, or give one to a crystal that really has none."], "caution": "The crystal's structure or ground state is in some doubt; see the notes after the results.", "values": {"band_gap_eV": 2.32, "gap_type": "indirect", "valence_top_at": "near k = (0.35, 0, 0)", "conduction_bottom_at": "near k = (0, 0.75, 0.25)", "least_direct_gap_eV": 2.43, "least_direct_gap_at": "zone-boundary point k = (0.5, 0.5, 0)", "sizes_of_the_largest_moments_within_atomic_spheres_μB": {"Ru": 0.64}}, "structure": {"cell": {"a": 5.21, "b": 7.843, "c": 6.415}, "sites": [["Ru", "4a", 0, 0, 0], ["P", "4c", 0, 0.3515, 0.25], ["O", "8f", 0, 0.2519, 0.0478], ["O", "8g", 0.2462, 0.4685, 0.25]], "relaxed_in": "r²SCAN", "starting_structure": "a calculated one from the Alexandria database"}, "ground_state": {"method": "r²SCAN", "program": "dft", "energy_above_hull_meV_per_atom": 35, "band_gap_eV": 0.63, "magnetic_order": "antiferromagnetic"}, "notes_on_the_results": {"notes": ["The remaining notes are on the crystal's structure and ground state.", "The ground state leaves out spin–orbit coupling, which is strong on Ru, and can change or remove the moments, and with them the order and any gap."]}, "run_times": {"this_property": ["HSE06 single point with band energies (12 atoms, 64 k-points, bands at 3 k-points, spin-polarised): 34 s on 16 vCPUs (AMD EPYC)."]}}